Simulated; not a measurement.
{"formula": "FeSb(P2O7)2", "space_group": "Pna2_1", "property": "band gap", "method": {"name": "HSE06, without phonons or spin–orbit coupling, but for the values that name the coupling", "program": "dft", "known_error": "In our tests on 44 magnetic insulators of 3d metals, HSE06 missed the measured gap, mostly an edge of absorption, by 0.7 eV on average, and was usually too wide."}, "notes": ["Excitations within a partly filled d shell can absorb light far below this gap.", "That is with the moments along c, and is only an estimate, since a magnet's band edges may be other states in the two methods.", "Coordinates of k are in the reciprocal axes of the conventional cell.", "The remaining notes are on the crystal's structure and ground state.", "r²SCAN+U can choose the wrong magnetic order, or give one to a crystal that really has none."], "values": {"band_gap_eV": 4.23, "gap_type": "indirect, but nearly direct", "valence_top_at": "Γ", "conduction_bottom_at": "zone-boundary point k = (0.5, 0, 0)", "least_direct_gap_eV": 4.25, "least_direct_gap_at": "Γ", "band_gap_with_spin_orbit_eV": 4.21, "sizes_of_the_largest_moments_within_atomic_spheres_μB": {"Fe": 4.13}}, "structure": {"cell": {"a": 7.88, "b": 15.943, "c": 7.901}, "sites": [["Fe", "4a", 0.0109, 0.1263, -0.0012], ["Sb", "4a", 0.0211, 0.3771, 0.4961], ["P", "4a", 0.0929, 0.8148, 0.1103], ["P", "4a", 0.1003, 0.5682, 0.3751], ["P", "4a", 0.1069, 0.3253, 0.1081], ["P", "4a", 0.1223, 0.0728, 0.3975], ["O", "4a", 0.0125, 0.3163, 0.2815], ["O", "4a", 0.0245, 0.4265, 0.7239], ["O", "4a", 0.01, 0.4056, 0.0318], ["O", "4a", 0.024, 0.9983, 0.4555], ["O", "4a", 0.0612, 0.1545, 0.5008], ["O", "4a", 0.068, 0.249, 0.0048], ["O", "4a", 0.069, 0.7195, 0.1199], ["O", "4a", 0.103, 0.8549, 0.2793], ["O", "4a", 0.1201, 0.0965, 0.2139], ["O", "4a", 0.1389, 0.4746, 0.4049], ["O", "4a", 0.1917, 0.5644, 0.9593], ["O", "4a", 0.2107, 0.8511, 0.6235], ["O", "4a", 0.2388, 0.1163, 0.8621], ["O", "4a", 0.2481, 0.3302, 0.5058]], "relaxed_in": "r²SCAN+U (U = 2.5 eV on Fe)", "starting_structure": "a calculated one from the Materials Project"}, "ground_state": {"method": "r²SCAN+U", "program": "dft", "energy_above_hull_meV_per_atom": 6, "band_gap_eV": 3.05, "band_gap_with_spin_orbit_eV": 3.03, "magnetic_order": "antiferromagnetic"}, "notes_on_the_results": {"notes": ["The gap with spin–orbit coupling is HSE06's, less the 0.02 eV that the coupling takes from the gap in r²SCAN+U on this structure."]}, "run_times": {"this_property": ["HSE06 single point with band energies (80 atoms, 8 k-points, bands at 1 k-point, spin-polarised): 12 min on 32 vCPUs (Intel Xeon)."]}}